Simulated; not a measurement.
{"formula": "Nb4Ni4Si7", "space_group": "I4/mmm", "property": "a calculation that gave no result", "of": {"calculation": "the vibrations' shifts with pressure"}, "method": {"name": "the vibrations' shifts with pressure, for the crystal as relaxed in r²SCAN", "program": "dft"}, "structure": {"cell": {"a": 12.552, "c": 4.98}, "sites": [["Nb", "8h", 0.3649, 0.3649, 0], ["Nb", "8i", 0.1918, 0, 0], ["Ni", "16k", 0.148, 0.648, 0.25], ["Si", "4e", 0, 0, 0.2505], ["Si", "8h", 0.2084, 0.2084, 0], ["Si", "8i", 0.4068, 0, 0], ["Si", "8j", 0.2075, 0.5, 0]], "relaxed_in": "r²SCAN", "starting_structure": "a calculated one from the Materials Project"}, "ground_state": {"method": "r²SCAN", "program": "dft", "energy_above_hull_meV_per_atom": 0, "magnetic_order": "none"}, "notes_on_the_results": {"notes": ["It was stopped before it finished."]}, "run_times": {"this_calculation": ["r²SCAN relaxation in a fixed cell, 5 runs (30 atoms, 320 k-points): from 21 s (2 steps) to 89 s (5 steps) on 16 vCPUs, summing to 3.5 min.", "r²SCAN DFPT Γ-point phonons with their ground state (30 atoms, 320 k-points): 2.2 h on 16 vCPUs (AMD EPYC).", "r²SCAN DFPT Γ-point phonons with their ground state, unfinished (30 atoms, 320 k-points): 5.0 h on 16 vCPUs (AMD EPYC).", "Together these used 116 vCPU-hours."]}}